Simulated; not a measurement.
{"formula": "CoIn2SnO6", "space_group": "R3", "property": "spontaneous polarisation and its reversal", "method": {"name": "r²SCAN+U (U = 2.3 eV on Co), by the Berry phase along a path from a relaxed non-polar structure, at 0 K", "program": "The DFT code, with our own scripts for that structure, the path, the branch and the barrier", "known_error": "In our tests on 22 ferroelectric phases, the polarisation at 0 K was typically 28% from the one measured at finite temperature and usually too high, by half or more in all five with barriers under 5 meV per atom. At worst it was 6.6 times the measured one in SrBi₂Ta₂O₉ and 3.5 times in Sn₂P₂S₆, or 1.9 and 2.3 times other published values, which we took up only after seeing those misses. No measurement tests the barrier or the field."}, "notes": ["The polarisation is the change from the reference, a non-polar structure halfway to the reversed crystal, on the one branch that the Berry phase follows over 10 points of a path from there to the crystal, which are interpolated and not relaxed. It is the charge that this route carries, and one that moves other atoms, or turns whole molecules, can give another size or the opposite sign.", "The shifts of the crystal's sites run from the reference to the crystal, and are measured from the mean of the O atoms.", "References were sought only in the cell of the crystal's magnetic order. An antipolar order that needs a larger cell wasn't tried, and could lie far lower, even below the crystal.", "Where a cation has a lone pair, as Pb, Bi and Sn can, r²SCAN can greatly overstate the polar distortion, as it did in PbTiO₃ and Sn₂P₂S₆.", "The values leave out spin–orbit coupling.", "The remaining notes are on the crystal's structure and ground state.", "In our tests on oxides, the gap in r²SCAN with a U missed measured ones by 0.5 eV on average, and was about as often too wide as too narrow.", "r²SCAN+U can choose the wrong magnetic order, or give one to a crystal that really has none."], "caution": "Some of these results are doubtful; see the notes after them.", "structure": {"cell": {"a": 5.403, "c": 14.301}, "sites": [["Co", "3a", 0, 0, 0], ["In", "3a", 0, 0, 0.2167], ["In", "3a", 0, 0, 0.718], ["Sn", "3a", 0, 0, 0.5067], ["O", "9b", 0.012, 0.7123, 0.6056], ["O", "9b", 0.0205, 0.3131, 0.1075]], "relaxed_in": "r²SCAN+U (U = 2.3 eV on Co)", "starting_structure": "a calculated one from the Alexandria database"}, "values": {"spontaneous_polarisation_μC_per_cm2": 86.6, "switching_barrier_upper_bound_meV_per_atom": 126, "polar_well_depth_upper_bound_meV_per_atom": null, "ideal_switching_field_upper_bound_MV_per_cm": null, "its_components_along_the_axes_μC_per_cm2": {"c": -86.6}, "quanta_between_branches_μC_per_cm2": {"c": 190}, "shifts_along_the_polarisation_Å": {"Co": 0.33, "In1": 1.38, "In2": 0.21, "Sn": 0.24, "O1": 0.11, "O2": -0.11}, "reference_band_gap_eV": 1.37, "reference_energy_above_the_crystal_meV_per_atom": null, "reference_structure": {"space_group": "R-3", "cell": {"a": 5.433, "c": 14.507}, "sites": [["Co", "3a", 0, 0, 0], ["In", "6c", 0, 0, 0.2903], ["Sn", "3b", 0, 0, 0.5], ["O", "18f", 0.0253, 0.3858, 0.2569]]}}, "ground_state": {"method": "r²SCAN+U", "program": "dft", "energy_above_hull_meV_per_atom": 26, "magnetic_order": "antiferromagnetic"}, "notes_on_the_results": {"notes": ["Relaxed with its symmetry held, the reference came out 56.3 meV per atom above the crystal. It is given with its own axes, origin and order of sites.", "The path has a hump, 48% of the way from the crystal to the reference. It may be far smaller or absent on a better path, and another route could be easier. Without the hump, the barrier would be the reference's own height.", "The ideal field, which is too unsure to be given as a value, came out as at most 64.3 MV/cm, from the path's steepest slope of the energy against the polarisation, with the whole crystal turning over at once. Real crystals switch at far lower fields, by moving the walls between domains, if they don't break down first.", "The path has a gap at every point that was calculated.", "With a U this crystal's electrons have several states, which weren't searched again in the reference. That could therefore lie lower, so its energy, the well's depth and the field aren't given as values. Where a reference slides back into the crystal, it is relaxed again from a symmetric filling of the orbitals, which can leave it tens of meV per atom too high."]}, "run_times": {"this_property": ["r²SCAN+U relaxation (20 atoms, 36 k-points, spin-polarised, 9 steps): 20 s on 16 vCPUs (Intel Xeon).", "r²SCAN+U single point (20 atoms, 160 k-points, spin-polarised): 24 s on 16 vCPUs (Intel Xeon).", "r²SCAN+U single point with band energies, 2 runs (20 atoms, 160 k-points, spin-polarised): 27 s (bands at 7 k-points) and 53 s (bands at 154 k-points) on 16 vCPUs (Intel Xeon).", "r²SCAN+U single point with Berry-phase polarisation, 12 runs (20 atoms, 100 k-points, spin-polarised): 14 to 44 s each on 16 vCPUs, summing to 5.5 min.", "Together these used 2.0 vCPU-hours."]}}